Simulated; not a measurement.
{"formula": "Mo3PtCuN", "space_group": "P2_13", "property": "optical response and colour of a metal", "method": {"name": "r²SCAN", "program": "dft", "known_error": "In our tests on 21 metals, its reflectance near 633 nm missed the measured one by 4 percentage points in the median, but by 19 to 28 in copper, TiN and AuAl₂, and in an earlier test by 38 in VN."}, "notes": ["The spectrum is that of independent particles, without local fields or spin–orbit coupling. The free electrons' damping isn't calculated, but taken as 0.1 eV. The transitions between bands are smeared by 0.1 eV, and their lifetimes, which would smooth peaks and dips, are left out.", "A reflectance is a flat surface's at normal incidence, and the colour is that of its mirror reflection in daylight. They and ε are means over polarisations. The film is free-standing and has that mean ε, and the sunlight is AM1.5G. The sphere is far smaller than the wavelength, and a value for a range is a mean over photon energy.", "The lowest plasmon is taken as the first energy at which ε₁ rises through zero with an ε₂ under 2, or under 5 if that zero is sharp."], "structure": {"cell": {"a": 6.758}, "sites": [["Mo", "12b", 0.0389, 0.1256, 0.8049], ["Pt", "4a", 0.5655, 0.5655, 0.5655], ["Cu", "4a", 0.1855, 0.1855, 0.1855], ["N", "4a", 0.8726, 0.8726, 0.8726]], "relaxed_in": "r²SCAN", "starting_structure": "a guess, made by putting other elements into another crystal's structure, and relaxing or resizing it with learned potentials"}, "values": {"unscreened_plasma_energy_of_free_electrons_eV": 1.55, "lowest_plasmon_eV": null, "interband_onset_eV": null, "reflectance_percent": {"450 nm": 61, "550 nm": 65, "633 nm": 65, "650 nm": 65}, "permittivity_at_633_nm": {"ε1": 0.72, "ε2": 43}, "interband_ε2": {"0.5 eV": 59, "0.75 eV": 63, "1 eV": 52, "1.25 eV": 51, "1.5 eV": 46, "2 eV": 42, "3 eV": 22, "5 eV": 11}, "colour_CIELAB": {"L*": 84, "a*": 0, "b*": 3, "C*": 3}, "sunlight_absorbed_by_an_opaque_piece_percent": 36, "daylight_through_a_10_nm_film_percent": 11, "absorption_of_a_small_sphere_in_water_um2_per_um3": {"400 to 700 nm": 8.9, "700 to 1350 nm": 2.5}, "mean_interband_ε2_from_800_to_2500_nm": 54}, "ground_state": {"method": "r²SCAN", "program": "dft", "energy_above_hull_meV_per_atom": 0, "magnetic_order": "none"}, "notes_on_the_results": {"notes": ["The mean ε₁ first rises through zero at 13.86 eV, but with an ε₂ of 2.1 that is too damped to count as a plasmon. With such a loss a zero counts only if its width is under a fifth of its energy, and this one's width is 5.29 eV. The mean ε has no plasmon up to 24 eV.", "The mean ε₂ of the transitions between bands is already over 1 at 0.3 eV, the lowest energy that is looked at, so no onset is given.", "The absorption of a small sphere of it in water has no strong, clear peak between 0.5 and 5 eV, but rises to 50 μm² per μm³ by 5 eV. The sphere's plasmon needs ε₁ near −3.5 and a small ε₂."]}, "run_times": {"this_property": ["r²SCAN single point with independent-particle optics (24 atoms, 250 k-points, 347 bands, k·p interpolation between the k-points): 8.0 min on 4 vCPUs (Intel Xeon)."]}}